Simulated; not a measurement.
{"series": "dissociative adsorption, as the crystal changes (reaction: SiCl₄(g) → SiCl₃* + Cl*; face: (110); cover of the other sites: H; site: two bonded surface atoms)", "what_changes": "the crystal", "about": "These values are gathered from the members' own records, and the series may have further members that aren't given here. A pair of members is compared in the methods that have both. The methods disagree on it if two put it in opposite orders, each by more than any stated margin, and it's otherwise too close to tell if one is within that margin. Signs are counted likewise. A percentage is null where the mean size is within the margin. Agreement between methods doesn't show that they're right.", "quantities": [{"quantity": "the barrier from the lowest earlier minimum on the surface to the saddle, in eV", "methods_and_checks": ["Plane-wave PAW DFT on slabs in the DFT code, with no zero-point terms. A learned potential proposed the structures, r²SCAN+rVV10 converged them, and any other method is a single point on those. This sort of step missed our check against measurements. Against 3 measured activation energies of hydrides' and HCl's sticking on Si(001) and Ge(001), with zero-point terms added and the lowest of our mechanisms for each, r²SCAN+rVV10 was off by 0.33 eV on average (98% of their mean size), and too low in each. On the same structures the error was 0.26 eV (77%) in HSE06-D3(BJ), 0.21 eV (62%) in rev-vdW-DF2, 0.19 eV (57%) in RPBE. An apparent activation energy of sticking is only a rough measure of the saddle's energy from the gas. RPBE has no dispersion term, so can put a state that dispersion binds, as it does a large adsorbed molecule, far too high. The methods' agreement is therefore also counted without it. A value “on a cluster” is a hybrid's on the slab, corrected to the named method on a cluster that is cut from it, and so isn't independent of that hybrid's."], "members": [{"member": "Ge, at two bonded surface atoms (bare Ge and bare Ge)", "r²SCAN+rVV10": 0.6, "HSE06-D3(BJ)": 0.6, "rev-vdW-DF2": 0.64, "RPBE": 0.89, "ωB97M-V on a cluster": 0.67}, {"member": "Si, at two bonded surface atoms (bare Si and bare Si)", "r²SCAN+rVV10": 0.38, "CCSD(T) on a cluster": 0.48, "HSE06-D3(BJ)": 0.35, "rev-vdW-DF2": 0.35, "RPBE": 0.62, "ωB97M-V on a cluster": 0.42}], "agreement": {"margin": 0.03, "all methods but RPBE and ωB97M-V on a cluster and CCSD(T) on a cluster": {"on_each_member's_sign": {"agree": 2, "disagree": 0}, "on_each_pair's_order": {"agree": 1, "disagree": 0}}, "all methods": {"on_each_member's_sign": {"agree": 2, "disagree": 0}, "on_each_pair's_order": {"agree": 1, "disagree": 0}}, "HSE06-D3(BJ) against r²SCAN+rVV10": {"on_each_member's_sign": {"agree": 2, "disagree": 0}, "on_each_pair's_order": {"agree": 1, "disagree": 0}, "mean_difference": -0.015, "mean_absolute_difference_as_percent_of_the_mean_size": 3.1, "mean_absolute_difference_in_changes_between_members_as_percent_of_their_mean_size": 13.6}, "rev-vdW-DF2 against r²SCAN+rVV10": {"on_each_member's_sign": {"agree": 2, "disagree": 0}, "on_each_pair's_order": {"agree": 1, "disagree": 0}, "mean_difference": 0.005, "mean_absolute_difference_as_percent_of_the_mean_size": 7.1, "mean_absolute_difference_in_changes_between_members_as_percent_of_their_mean_size": 31.8}, "RPBE against r²SCAN+rVV10": {"on_each_member's_sign": {"agree": 2, "disagree": 0}, "on_each_pair's_order": {"agree": 1, "disagree": 0}, "mean_difference": 0.265, "mean_absolute_difference_as_percent_of_the_mean_size": 54.1, "mean_absolute_difference_in_changes_between_members_as_percent_of_their_mean_size": 22.7}, "ωB97M-V on a cluster against r²SCAN+rVV10": {"on_each_member's_sign": {"agree": 2, "disagree": 0}, "on_each_pair's_order": {"agree": 1, "disagree": 0}, "mean_difference": 0.055, "mean_absolute_difference_as_percent_of_the_mean_size": 11.2, "mean_absolute_difference_in_changes_between_members_as_percent_of_their_mean_size": 13.6}}}, {"quantity": "the largest rise on the whole way from the reactants to the products, any desorption included, in eV", "methods_and_checks": ["Plane-wave PAW DFT on slabs in the DFT code, with no zero-point terms. A learned potential proposed the structures, r²SCAN+rVV10 converged them, and any other method is a single point on those. This sort of step missed our check against measurements. Against 3 measured activation energies of hydrides' and HCl's sticking on Si(001) and Ge(001), with zero-point terms added and the lowest of our mechanisms for each, r²SCAN+rVV10 was off by 0.33 eV on average (98% of their mean size), and too low in each. On the same structures the error was 0.26 eV (77%) in HSE06-D3(BJ), 0.21 eV (62%) in rev-vdW-DF2, 0.19 eV (57%) in RPBE. An apparent activation energy of sticking is only a rough measure of the saddle's energy from the gas. RPBE has no dispersion term, so can put a state that dispersion binds, as it does a large adsorbed molecule, far too high. The methods' agreement is therefore also counted without it. A value “on a cluster” is a hybrid's on the slab, corrected to the named method on a cluster that is cut from it, and so isn't independent of that hybrid's."], "members": [{"member": "Ge, at two bonded surface atoms (bare Ge and bare Ge)", "r²SCAN+rVV10": 0.6, "HSE06-D3(BJ)": 0.6, "rev-vdW-DF2": 0.64, "RPBE": 1.13, "ωB97M-V on a cluster": 0.67}, {"member": "Si, at two bonded surface atoms (bare Si and bare Si)", "r²SCAN+rVV10": 0.38, "CCSD(T) on a cluster": 0.48, "HSE06-D3(BJ)": 0.35, "rev-vdW-DF2": 0.35, "RPBE": 0.83, "ωB97M-V on a cluster": 0.42}], "agreement": {"margin": 0.03, "all methods but RPBE and ωB97M-V on a cluster and CCSD(T) on a cluster": {"on_each_member's_sign": {"agree": 2, "disagree": 0}, "on_each_pair's_order": {"agree": 1, "disagree": 0}}, "all methods": {"on_each_member's_sign": {"agree": 2, "disagree": 0}, "on_each_pair's_order": {"agree": 1, "disagree": 0}}, "HSE06-D3(BJ) against r²SCAN+rVV10": {"on_each_member's_sign": {"agree": 2, "disagree": 0}, "on_each_pair's_order": {"agree": 1, "disagree": 0}, "mean_difference": -0.015, "mean_absolute_difference_as_percent_of_the_mean_size": 3.1, "mean_absolute_difference_in_changes_between_members_as_percent_of_their_mean_size": 13.6}, "rev-vdW-DF2 against r²SCAN+rVV10": {"on_each_member's_sign": {"agree": 2, "disagree": 0}, "on_each_pair's_order": {"agree": 1, "disagree": 0}, "mean_difference": 0.005, "mean_absolute_difference_as_percent_of_the_mean_size": 7.1, "mean_absolute_difference_in_changes_between_members_as_percent_of_their_mean_size": 31.8}, "RPBE against r²SCAN+rVV10": {"on_each_member's_sign": {"agree": 2, "disagree": 0}, "on_each_pair's_order": {"agree": 1, "disagree": 0}, "mean_difference": 0.49, "mean_absolute_difference_as_percent_of_the_mean_size": 100.0, "mean_absolute_difference_in_changes_between_members_as_percent_of_their_mean_size": 36.4}, "ωB97M-V on a cluster against r²SCAN+rVV10": {"on_each_member's_sign": {"agree": 2, "disagree": 0}, "on_each_pair's_order": {"agree": 1, "disagree": 0}, "mean_difference": 0.055, "mean_absolute_difference_as_percent_of_the_mean_size": 11.2, "mean_absolute_difference_in_changes_between_members_as_percent_of_their_mean_size": 13.6}}}, {"quantity": "the saddle's energy from the gas, in eV", "methods_and_checks": ["Plane-wave PAW DFT on slabs in the DFT code, with no zero-point terms. A learned potential proposed the structures, r²SCAN+rVV10 converged them, and any other method is a single point on those. This sort of step missed our check against measurements. Against 3 measured activation energies of hydrides' and HCl's sticking on Si(001) and Ge(001), with zero-point terms added and the lowest of our mechanisms for each, r²SCAN+rVV10 was off by 0.33 eV on average (98% of their mean size), and too low in each. On the same structures the error was 0.26 eV (77%) in HSE06-D3(BJ), 0.21 eV (62%) in rev-vdW-DF2, 0.19 eV (57%) in RPBE. An apparent activation energy of sticking is only a rough measure of the saddle's energy from the gas. RPBE has no dispersion term, so can put a state that dispersion binds, as it does a large adsorbed molecule, far too high. The methods' agreement is therefore also counted without it. A value “on a cluster” is a hybrid's on the slab, corrected to the named method on a cluster that is cut from it, and so isn't independent of that hybrid's."], "members": [{"member": "Ge, at two bonded surface atoms (bare Ge and bare Ge)", "r²SCAN+rVV10": 0.24, "HSE06-D3(BJ)": 0.06, "rev-vdW-DF2": 0.31, "RPBE": 1.13, "ωB97M-V on a cluster": 0.17}, {"member": "Si, at two bonded surface atoms (bare Si and bare Si)", "r²SCAN+rVV10": 0.02, "CCSD(T) on a cluster": 0.05, "HSE06-D3(BJ)": -0.17, "rev-vdW-DF2": -0.01, "RPBE": 0.83, "ωB97M-V on a cluster": -0.06}], "agreement": {"margin": 0.03, "all methods but RPBE and ωB97M-V on a cluster and CCSD(T) on a cluster": {"on_each_member's_sign": {"agree": 1, "disagree": 0, "too_close_to_tell": 1}, "on_each_pair's_order": {"agree": 1, "disagree": 0}}, "all methods": {"on_each_member's_sign": {"agree": 1, "disagree": 1}, "on_each_pair's_order": {"agree": 1, "disagree": 0}}, "HSE06-D3(BJ) against r²SCAN+rVV10": {"on_each_member's_sign": {"agree": 1, "disagree": 0, "too_close_to_tell": 1}, "on_each_pair's_order": {"agree": 1, "disagree": 0}, "mean_difference": -0.185, "mean_absolute_difference_as_percent_of_the_mean_size": 142.3, "mean_absolute_difference_in_changes_between_members_as_percent_of_their_mean_size": 4.5}, "rev-vdW-DF2 against r²SCAN+rVV10": {"on_each_member's_sign": {"agree": 1, "disagree": 0, "too_close_to_tell": 1}, "on_each_pair's_order": {"agree": 1, "disagree": 0}, "mean_difference": 0.02, "mean_absolute_difference_as_percent_of_the_mean_size": 38.5, "mean_absolute_difference_in_changes_between_members_as_percent_of_their_mean_size": 45.5}, "RPBE against r²SCAN+rVV10": {"on_each_member's_sign": {"agree": 1, "disagree": 0, "too_close_to_tell": 1}, "on_each_pair's_order": {"agree": 1, "disagree": 0}, "mean_difference": 0.85, "mean_absolute_difference_as_percent_of_the_mean_size": 653.8, "mean_absolute_difference_in_changes_between_members_as_percent_of_their_mean_size": 36.4}, "ωB97M-V on a cluster against r²SCAN+rVV10": {"on_each_member's_sign": {"agree": 1, "disagree": 0, "too_close_to_tell": 1}, "on_each_pair's_order": {"agree": 1, "disagree": 0}, "mean_difference": -0.075, "mean_absolute_difference_as_percent_of_the_mean_size": 57.7, "mean_absolute_difference_in_changes_between_members_as_percent_of_their_mean_size": 4.5}}}, {"quantity": "the adsorption energy, in eV", "methods_and_checks": ["Plane-wave PAW DFT on slabs in the DFT code, with no zero-point terms. A learned potential proposed the structures, r²SCAN+rVV10 converged them, and any other method is a single point on those. This sort of step missed our check against measurements. Against 3 measured activation energies of hydrides' and HCl's sticking on Si(001) and Ge(001), with zero-point terms added and the lowest of our mechanisms for each, r²SCAN+rVV10 was off by 0.33 eV on average (98% of their mean size), and too low in each. On the same structures the error was 0.26 eV (77%) in HSE06-D3(BJ), 0.21 eV (62%) in rev-vdW-DF2, 0.19 eV (57%) in RPBE. An apparent activation energy of sticking is only a rough measure of the saddle's energy from the gas. RPBE has no dispersion term, so can put a state that dispersion binds, as it does a large adsorbed molecule, far too high. The methods' agreement is therefore also counted without it. A value “on a cluster” is a hybrid's on the slab, corrected to the named method on a cluster that is cut from it, and so isn't independent of that hybrid's."], "members": [{"member": "Ge, at two bonded surface atoms (bare Ge and bare Ge)", "r²SCAN+rVV10": -0.36, "HSE06-D3(BJ)": -0.53, "rev-vdW-DF2": -0.33, "RPBE": 0.24, "ωB97M-V on a cluster": -0.49}, {"member": "Si, at two bonded surface atoms (bare Si and bare Si)", "r²SCAN+rVV10": -0.35, "CCSD(T) on a cluster": -0.43, "HSE06-D3(BJ)": -0.52, "rev-vdW-DF2": -0.36, "RPBE": 0.21, "ωB97M-V on a cluster": -0.48}], "agreement": {"margin": 0.03, "all methods but RPBE and ωB97M-V on a cluster and CCSD(T) on a cluster": {"on_each_member's_sign": {"agree": 2, "disagree": 0}, "on_each_pair's_order": {"agree": 0, "disagree": 0, "too_close_to_tell": 1}}, "all methods": {"on_each_member's_sign": {"agree": 0, "disagree": 2}, "on_each_pair's_order": {"agree": 0, "disagree": 0, "too_close_to_tell": 1}}, "HSE06-D3(BJ) against r²SCAN+rVV10": {"on_each_member's_sign": {"agree": 2, "disagree": 0}, "on_each_pair's_order": {"agree": 0, "disagree": 0, "too_close_to_tell": 1}, "mean_difference": -0.17, "mean_absolute_difference_as_percent_of_the_mean_size": 47.9, "mean_absolute_difference_in_changes_between_members_as_percent_of_their_mean_size": null}, "rev-vdW-DF2 against r²SCAN+rVV10": {"on_each_member's_sign": {"agree": 2, "disagree": 0}, "on_each_pair's_order": {"agree": 0, "disagree": 0, "too_close_to_tell": 1}, "mean_difference": 0.01, "mean_absolute_difference_as_percent_of_the_mean_size": 5.6, "mean_absolute_difference_in_changes_between_members_as_percent_of_their_mean_size": null}, "RPBE against r²SCAN+rVV10": {"on_each_member's_sign": {"agree": 0, "disagree": 2}, "on_each_pair's_order": {"agree": 0, "disagree": 0, "too_close_to_tell": 1}, "mean_difference": 0.58, "mean_absolute_difference_as_percent_of_the_mean_size": 163.4, "mean_absolute_difference_in_changes_between_members_as_percent_of_their_mean_size": null}, "ωB97M-V on a cluster against r²SCAN+rVV10": {"on_each_member's_sign": {"agree": 2, "disagree": 0}, "on_each_pair's_order": {"agree": 0, "disagree": 0, "too_close_to_tell": 1}, "mean_difference": -0.13, "mean_absolute_difference_as_percent_of_the_mean_size": 36.6, "mean_absolute_difference_in_changes_between_members_as_percent_of_their_mean_size": null}}}, {"quantity": "the reaction energy, in eV", "methods_and_checks": ["Plane-wave PAW DFT on slabs in the DFT code, with no zero-point terms. A learned potential proposed the structures, r²SCAN+rVV10 converged them, and any other method is a single point on those. This sort of step missed our check against measurements. Against 3 measured activation energies of hydrides' and HCl's sticking on Si(001) and Ge(001), with zero-point terms added and the lowest of our mechanisms for each, r²SCAN+rVV10 was off by 0.33 eV on average (98% of their mean size), and too low in each. On the same structures the error was 0.26 eV (77%) in HSE06-D3(BJ), 0.21 eV (62%) in rev-vdW-DF2, 0.19 eV (57%) in RPBE. An apparent activation energy of sticking is only a rough measure of the saddle's energy from the gas. RPBE has no dispersion term, so can put a state that dispersion binds, as it does a large adsorbed molecule, far too high. The methods' agreement is therefore also counted without it. A value “on a cluster” is a hybrid's on the slab, corrected to the named method on a cluster that is cut from it, and so isn't independent of that hybrid's."], "members": [{"member": "Ge, at two bonded surface atoms (bare Ge and bare Ge)", "r²SCAN+rVV10": -1.5, "HSE06-D3(BJ)": -1.76, "rev-vdW-DF2": -1.19, "RPBE": -0.26, "ωB97M-V on a cluster": -1.66}, {"member": "Si, at two bonded surface atoms (bare Si and bare Si)", "r²SCAN+rVV10": -2.26, "CCSD(T) on a cluster": -2.35, "HSE06-D3(BJ)": -2.47, "rev-vdW-DF2": -2.12, "RPBE": -1.09, "ωB97M-V on a cluster": -2.37}], "agreement": {"margin": 0.03, "all methods but RPBE and ωB97M-V on a cluster and CCSD(T) on a cluster": {"on_each_member's_sign": {"agree": 2, "disagree": 0}, "on_each_pair's_order": {"agree": 1, "disagree": 0}}, "all methods": {"on_each_member's_sign": {"agree": 2, "disagree": 0}, "on_each_pair's_order": {"agree": 1, "disagree": 0}}, "HSE06-D3(BJ) against r²SCAN+rVV10": {"on_each_member's_sign": {"agree": 2, "disagree": 0}, "on_each_pair's_order": {"agree": 1, "disagree": 0}, "mean_difference": -0.235, "mean_absolute_difference_as_percent_of_the_mean_size": 12.5, "mean_absolute_difference_in_changes_between_members_as_percent_of_their_mean_size": 6.6}, "rev-vdW-DF2 against r²SCAN+rVV10": {"on_each_member's_sign": {"agree": 2, "disagree": 0}, "on_each_pair's_order": {"agree": 1, "disagree": 0}, "mean_difference": 0.225, "mean_absolute_difference_as_percent_of_the_mean_size": 12.0, "mean_absolute_difference_in_changes_between_members_as_percent_of_their_mean_size": 22.4}, "RPBE against r²SCAN+rVV10": {"on_each_member's_sign": {"agree": 2, "disagree": 0}, "on_each_pair's_order": {"agree": 1, "disagree": 0}, "mean_difference": 1.2, "mean_absolute_difference_as_percent_of_the_mean_size": 64.1, "mean_absolute_difference_in_changes_between_members_as_percent_of_their_mean_size": 9.2}, "ωB97M-V on a cluster against r²SCAN+rVV10": {"on_each_member's_sign": {"agree": 2, "disagree": 0}, "on_each_pair's_order": {"agree": 1, "disagree": 0}, "mean_difference": -0.135, "mean_absolute_difference_as_percent_of_the_mean_size": 7.2, "mean_absolute_difference_in_changes_between_members_as_percent_of_their_mean_size": 6.6}}}]}